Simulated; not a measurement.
{"formula": "V2C", "space_group": "P-3m1", "property": "phonon-limited electrical resistivity", "method": {"name": "Harmonic phonons and their coupling to the electrons by linear response in r²SCAN, without spin–orbit coupling, and then the Boltzmann equation, whose result our own script scales to the converged plasma energy", "program": "dft", "known_error": "In our tests it gave 0.35 to 1.6 times the measured resistivities of 37 compounds, and typically 0.85 times."}, "notes": ["The mesh of phonons stands for a supercell 12 Å wide. The electrons' smearing of 0.4 eV, with which the phonons were calculated, can hide a weak charge-density wave. For the sums over the Fermi surface, the phonons and their coupling were interpolated onto a much denser mesh.", "The resistivity that is given without an axis is the inverse of the conductivity's mean over directions, the mean free path is a mean too, and the plasma energy a root mean square.", "In our tests on 20 superconductors, λ in r²SCAN was typically 1.5 times the value inferred from experiment.", "The remaining notes are on the crystal's structure and ground state.", "A real form can lie above another if it is made at high pressure or temperature. DFT can also misrank two forms, as r²SCAN puts rutile above anatase, and hcp Co above bcc."], "caution": "Some of these results are doubtful; see the notes after them.", "structure": {"cell": {"a": 2.877, "c": 4.502}, "sites": [["V", "2d", "1/3", "2/3", 0.2543], ["C", "1a", 0, 0, 0]], "relaxed_in": "r²SCAN", "starting_structure": "a calculated one from the Materials Project"}, "values": {"resistivity_300K_microohm_cm": 24, "resistivity_by_axis_300K_microohm_cm": {"a": 26, "c": 21}, "resistivity_rise_300K_percent_per_K": 0.44, "resistivity_77K_microohm_cm": 1.9, "resistivity_of_8nm_wire_along_best_of_three_axes_300K_microohm_cm": 48, "current_weighted_mean_free_path_300K_nm": 11, "drude_lifetime_300K_fs": 27, "electronic_thermal_conductivity_by_wiedemann_franz_300K_W_per_m_K": 30, "plasma_energy_eV": 2.7, "plasma_energy_by_axis_eV": {"a": 2.7, "c": 2.9}, "root_mean_square_fermi_speed_1e6_m_per_s": 0.31, "states_of_both_spins_at_fermi_level_per_eV_per_atom": 0.32, "electron_phonon_coupling_lambda": 0.18, "transport_electron_phonon_coupling": 0.18, "phonon_energy_below_which_half_of_the_transport_coupling_lies_meV": 32, "phonon_energy_below_which_half_of_the_resistivity_at_77K_lies_meV": 22}, "ground_state": {"method": "r²SCAN", "program": "dft", "energy_above_hull_meV_per_atom": 12, "magnetic_order": "none"}, "notes_on_the_results": {"notes": ["The density of states is averaged over much less than 0.1 eV, and a mean over that range differs from it.", "In μΩ cm, the resistivity is 1207 times the transport coupling, λ_tr, over the square of the plasma energy in eV, times 0.83 for how fully 300 K excites the phonons, and times 1.01 for the rest: the current favours the states that scatter least, and the bands change within kT of the Fermi level. The rise with temperature and the value at 77 K are by Ziman's formula, which at 77 K lay 10 to 80% above the full Boltzmann equation in our tests.", "The wire is a square one along c, the best of three directions at right angles, whose walls scatter every electron diffusely. Wires in other directions may differ: in our two tests on cubic metals, they gave up to 7% more in NiAl, and about twice as much in ReO₃.", "The mean free path isn't scaled to the converged plasma energy, and its convergence with the mesh for the Fermi surface wasn't checked. With an eighth of the points on the mesh for the Fermi surface, the resistivity comes out 6% lower, and changes by up to 6% along single directions, and the wire's differs by 24%. That is usually mostly the coarser mesh's own error, and no error bar. The full mesh's density of states is within 3% of the converged one. The phonons' own mesh wasn't refined. At q = (0, 0, 0.5) and q = (0.5, 0, 0.5) in the reciprocal axes of the cell that is given, where a distortion would double the primitive cell, the phonons are merely interpolated, so an instability there could be missed.", "The remaining notes are on the crystal's structure and ground state.", "The crystal lies 12 meV per atom above another structure of this formula, one built by analogy with a form of Nb₂C, in space group Pnma."]}, "run_times": {"this_property": ["r²SCAN single point (3 atoms, 320 k-points): 5 s on 4 vCPUs (AMD EPYC).", "r²SCAN relaxation (3 atoms, 1,352 k-points, 4 steps): 6 s on 4 vCPUs (AMD EPYC).", "r²SCAN relaxation (3 atoms, 7,935 k-points, 2 steps): 4 s on 16 vCPUs (AMD EPYC).", "r²SCAN DFPT electron–phonon coupling with its ground state, Boltzmann resistivity and Eliashberg equations (3 atoms, 1,296 k-points, 48-point q-mesh, 48,000-point fine k- and q-mesh): 31 min on 16 vCPUs (AMD EPYC).", "Together these used 8.3 vCPU-hours."]}}